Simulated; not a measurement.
{"material": "V₂Ga₅ on SiGe(001)", "family": "metallic compounds on silicon and germanium", "design": {"semiconductor": "SiGe", "face": "(001)", "contact": "V2Ga5"}, "name": "V₂Ga₅ on SiGe(001)", "semiconductor": "SiGe", "semiconductor_face": "(001)", "contact": "V2Ga5", "contact_structure": "relaxed from COD 9008112", "contact_space_group": "P4/mbm", "spin": "none, so any magnetic order is left out", "terminating_element": null, "segregated_element": null, "method": "Periodic cells of alternating semiconductor and contact, each with two interfaces and its own orientation of the contact, which takes the strain. The learned potential PET-MAD chose each cell's endings and arrangement. Our DFT code then relaxed all but the semiconductor's middle in r²SCAN (PAW, 480 eV). A barrier joins r²SCAN's Fermi level to the bulk's HSE06 band edges through the electrostatic potential in that middle, with spin–orbit coupling in the valence edge. It and the interface energy are means of the cell's two interfaces. The interface energy is against the bulk semiconductor and the strained contact, whose strain energy is the learned potential's, at the chemical potentials given, which are in the middle of any range that is left free, and against the pure element for any added atoms. That with no reservoir has each cell at the potentials that favour it least, of those that the two crystals allow. A relaxation has settled once its forces are under 0.12 eV/Å and the next step promises under 0.03 eV, or once they are under 0.35 eV/Å and two steps have gained under 0.03 eV.", "check_against_measurements": {"summary": "This method failed its comparison with measurements on such contacts. Against published barriers of 12 compound contacts on Si and Ge, half of them sputtered nitrides and most with one reading, it was 0.30 eV off (root mean square). The difference between two contacts was 0.36 eV off, which is worse than the 0.26 eV of predicting none, and had the right sign in only 7 of 18 pairs that differ by 0.2 eV or more. Three of the nitrides, including the worst miss, had an amorphous layer at the interface, which the calculation lacks, but it fails without them too. SiGe and interface energies are unchecked. So these values are this method's, and aren't known to be a real contact's.", "properties": {}}, "notes": ["every interface is clean and at 0 K; the search lets the outer 3 to 4 Å of each crystal mix, which for a reactive metal can take up most or all of the contact, as that may be only 11 Å thick", "the search is short and can miss the lowest arrangement, and the barriers have no image lowering or band bending", "the k-mesh is shifted to leave out the zone's centre, so states at a band's very edge aren't sampled; a negative barrier means that the Fermi level lies in the band, and its size is rough", "VASP supplied the band edges' small steps from the k-mesh to the true extrema, and the spin–orbit shift", "SiGe is an ordered crystal, which stands for the alloy with equal parts"], "electron_barrier_eV": 0.76, "hole_barrier_eV": 0.27, "hse06_band_gap_eV": 1.03, "interface_energy_J_per_m2": 0.94, "interface_energy_with_no_reservoir_J_per_m2": 1.07, "values_are": "means over the cells", "cells_without_a_result": 0, "barrier_standard_error_eV": 0.1, "barrier_standard_error_is": "from the 0.14 eV by which such a contact's cells usually scatter", "chemical_potentials_against_the_elements_eV": {"Si": 0.01, "Ge": 0.01, "V": -0.48, "Ga": -0.18}, "cells": [{"contact_face": "(100)", "contact_strains_percent": [4.4, -6.6], "area_angstrom2": 46.1, "formula": "Ga36Ge27Si28V16", "electron_barrier_eV": 0.7, "hole_barrier_eV": 0.34, "interface_energy_J_per_m2": 0.88, "k_mesh": [6, 4, 1], "largest_force_eV_per_angstrom": 0.084, "relaxation_settled": true, "thickest_mixed_layer_angstrom": 0.0, "contact_atoms": 52, "contact_atoms_over_3.6_angstrom_from_the_semiconductors": 38, "structure_from_the_learned_potential": {"lattice_angstrom": [[3.921, 3.921, 0.0], [-7.841, 3.921, 0.0], [2.073, 1.808, 42.829]], "species": ["V", "V", "Ga", "Ga", "Ga", "Ga", "V", "V", "Ga", "Si", "Si", "Ge", "Ge", "Ge", "Si", "Si", "Si", "Ge", "Ge", "Ge", "Si", "Si", "Si", "Ge", "Ge", "Ge", "Si", "Si", "Si", "Ge", "Ge", "Ge", "Si", "Si", "Si", "Ge", "Ge", "Ge", "Si", "Si", "Si", "Ge", "Ge", "Ge", "Si", "Si", "Si", "Ge", "Ge", "Ge", "Si", "Si", "Si", "Ge", "Ge", "Ge", "Si", "Si", "Si", "Ge", "Ge", "Ge", "Si", "Si", "Ga", "V", "V", "Ga", "Ga", "Ga", "Ga", "V", "V", "Ga", "Ga", "Ga", "Ga", "Ga", "Ga", "V", "V", "Ga", "Ga", "Ga", "Ga", "V", "V", "Ga", "Ga", "Ga", "Ga", "Ga", "Ga", "V", "V", "Ga", "Ga", "Ga", "Ga", "V", "V", "Ga", "Ga", "Ga", "Ga", "Ga", "Ga"], "cartesian_positions_angstrom": [[-4.878, 6.847, -14.697], [-6.91, 4.822, -14.654], [-4.5, 4.42, -13.952], [-2.452, 6.335, -13.953], [-1.477, 1.385, -13.645], [0.652, 3.282, -13.62], [-1.966, 3.889, -13.541], [-0.02, 5.848, -13.276], [-7.682, 3.928, -12.14], [-3.329, 3.908, -11.618], [-0.665, 3.938, -11.552], [-3.916, 5.956, -10.492], [0.004, 1.896, -10.454], [-0.006, 5.894, -10.345], [-5.871, 5.897, -9.073], [-2.006, 5.941, -9.016], [-1.925, 1.901, -9.008], [-1.961, 3.923, -7.663], [-5.877, 3.963, -7.628], [1.96, 3.889, -7.612], [-3.911, 3.924, -6.25], [0.005, 0.004, -6.237], [-0.013, 3.918, -6.248], [-3.921, 5.881, -4.852], [0.0, 1.96, -4.852], [-3.921, 1.96, -4.852], [-1.96, 1.96, -3.465], [-1.96, 5.881, -3.465], [1.96, 1.96, -3.465], [-1.96, 3.921, -2.079], [-5.881, 3.921, -2.079], [1.96, 3.921, -2.079], [0.0, 0.0, -0.693], [0.0, 3.921, -0.693], [-3.921, 3.921, -0.693], [0.0, 1.96, 0.693], [-3.921, 1.96, 0.693], [-3.921, 5.881, 0.693], [-1.96, 5.881, 2.079], [1.96, 1.96, 2.079], [-1.96, 1.96, 2.079], [-5.881, 3.921, 3.465], [1.96, 3.921, 3.465], [-1.96, 3.921, 3.465], [0.0, 3.921, 4.852], [-3.921, 3.921, 4.852], [0.0, 0.0, 4.852], [-3.922, 1.965, 6.241], [-3.92, 5.879, 6.249], [0.002, 1.954, 6.238], [-1.958, 1.962, 7.625], [-5.889, 5.859, 7.64], [-1.957, 5.888, 7.643], [1.921, 3.914, 8.998], [-1.919, 3.919, 9.019], [-5.883, 3.912, 9.058], [3.849, 3.944, 10.397], [-3.865, 3.864, 10.409], [0.013, 3.924, 10.466], [-3.919, 5.864, 11.738], [-0.073, 1.951, 11.837], [-3.854, 1.954, 11.885], [-5.879, 5.209, 12.945], [-1.98, 6.463, 13.01], [-1.958, 2.13, 13.528], [-3.975, 5.856, 14.66], [-5.938, 3.906, 14.929], [1.296, 2.607, 15.01], [-0.604, 0.472, 15.035], [-3.49, 3.423, 15.342], [-1.488, 5.294, 15.347], [-1.084, 2.882, 16.039], [0.94, 4.915, 16.087], [-5.018, 5.015, 17.075], [-3.072, 6.861, 17.085], [-0.945, 0.861, 17.625], [0.983, 2.843, 17.632], [-2.756, 2.685, 18.106], [-0.807, 4.643, 18.1], [-4.809, 6.68, 19.225], [-6.779, 4.735, 19.244], [-4.284, 4.195, 19.545], [-2.315, 6.159, 19.544], [-1.35, 1.264, 20.176], [0.615, 3.231, 20.182], [-1.881, 3.753, 20.506], [0.082, 5.718, 20.511], [-5.683, 5.603, 21.584], [-3.724, 7.562, 21.584], [-3.9, 3.82, 22.108], [-1.942, 5.778, 22.109], [-2.116, 2.039, 22.635], [-0.158, 3.999, 22.635], [-3.966, 5.837, 23.712], [-5.922, 3.879, 23.708], [1.382, 2.448, 24.039], [-0.571, 0.491, 24.036], [-3.525, 3.432, 24.672], [-1.56, 5.402, 24.676], [-1.04, 2.908, 24.993], [0.936, 4.858, 24.976], [-5.039, 4.962, 26.109], [-3.082, 6.914, 26.116], [-0.959, 0.86, 26.589], [0.98, 2.85, 26.594], [-2.712, 2.696, 27.142], [-0.866, 4.641, 27.134]]}, "structure_relaxed_in_r2scan": {"lattice_angstrom": [[3.921, 3.921, 0.0], [-7.841, 3.921, 0.0], [2.131, 1.788, 42.815]], "species": ["V", "V", "Ga", "Ga", "Ga", "Ga", "V", "V", "Ga", "Si", "Si", "Ge", "Ge", "Ge", "Si", "Si", "Si", "Ge", "Ge", "Ge", "Si", "Si", "Si", "Ge", "Ge", "Ge", "Si", "Si", "Si", "Ge", "Ge", "Ge", "Si", "Si", "Si", "Ge", "Ge", "Ge", "Si", "Si", "Si", "Ge", "Ge", "Ge", "Si", "Si", "Si", "Ge", "Ge", "Ge", "Si", "Si", "Si", "Ge", "Ge", "Ge", "Si", "Si", "Si", "Ge", "Ge", "Ge", "Si", "Si", "Ga", "V", "V", "Ga", "Ga", "Ga", "Ga", "V", "V", "Ga", "Ga", "Ga", "Ga", "Ga", "Ga", "V", "V", "Ga", "Ga", "Ga", "Ga", "V", "V", "Ga", "Ga", "Ga", "Ga", "Ga", "Ga", "V", "V", "Ga", "Ga", "Ga", "Ga", "V", "V", "Ga", "Ga", "Ga", "Ga", "Ga", "Ga"], "cartesian_positions_angstrom": [[-4.902, 6.806, -14.686], [-6.914, 4.819, -14.632], [-4.501, 4.398, -13.953], [-2.458, 6.323, -13.918], [-1.486, 1.344, -13.572], [0.652, 3.276, -13.576], [-1.98, 3.852, -13.542], [-0.02, 5.851, -13.262], [-7.626, 3.943, -12.114], [-3.306, 3.902, -11.605], [-0.674, 3.945, -11.533], [-3.903, 5.946, -10.495], [0.006, 1.911, -10.446], [-0.01, 5.892, -10.335], [-5.862, 5.898, -9.06], [-2.006, 5.943, -9.002], [-1.924, 1.906, -8.999], [-1.961, 3.925, -7.658], [-5.875, 3.963, -7.62], [1.962, 3.894, -7.609], [-3.911, 3.924, -6.244], [0.005, 0.004, -6.233], [-0.01, 3.917, -6.244], [-3.921, 5.881, -4.852], [0.0, 1.96, -4.852], [-3.921, 1.96, -4.852], [-1.96, 1.96, -3.465], [-1.96, 5.881, -3.465], [1.96, 1.96, -3.465], [-1.96, 3.921, -2.079], [-5.881, 3.921, -2.079], [1.96, 3.921, -2.079], [0.0, 0.0, -0.693], [0.0, 3.921, -0.693], [-3.921, 3.921, -0.693], [0.0, 1.96, 0.693], [-3.921, 1.96, 0.693], [-3.921, 5.881, 0.693], [-1.96, 5.881, 2.079], [1.96, 1.96, 2.079], [-1.96, 1.96, 2.079], [-5.881, 3.921, 3.465], [1.96, 3.921, 3.465], [-1.96, 3.921, 3.465], [0.0, 3.921, 4.852], [-3.921, 3.921, 4.852], [0.0, 0.0, 4.852], [-3.924, 1.966, 6.241], [-3.925, 5.881, 6.247], [0.001, 1.955, 6.236], [-1.957, 1.965, 7.62], [-5.89, 5.868, 7.636], [-1.962, 5.892, 7.635], [1.92, 3.922, 8.998], [-1.927, 3.926, 9.009], [-5.887, 3.919, 9.052], [3.854, 3.958, 10.392], [-3.871, 3.876, 10.395], [0.004, 3.94, 10.45], [-3.927, 5.872, 11.729], [-0.07, 1.972, 11.839], [-3.878, 1.976, 11.886], [-5.877, 5.237, 12.936], [-1.998, 6.475, 13.014], [-1.965, 2.166, 13.507], [-3.981, 5.876, 14.653], [-5.976, 3.917, 14.921], [1.278, 2.632, 14.971], [-0.641, 0.487, 14.976], [-3.502, 3.441, 15.305], [-1.508, 5.318, 15.357], [-1.093, 2.904, 16.035], [0.904, 4.923, 16.077], [-5.012, 5.008, 17.05], [-3.08, 6.843, 17.076], [-0.936, 0.836, 17.577], [1.0, 2.825, 17.598], [-2.739, 2.661, 18.099], [-0.797, 4.629, 18.096], [-4.786, 6.646, 19.203], [-6.755, 4.698, 19.21], [-4.266, 4.169, 19.546], [-2.299, 6.131, 19.545], [-1.326, 1.233, 20.156], [0.635, 3.197, 20.168], [-1.856, 3.717, 20.505], [0.112, 5.686, 20.502], [-5.681, 5.594, 21.573], [-3.718, 7.554, 21.573], [-3.898, 3.809, 22.104], [-1.931, 5.772, 22.103], [-2.113, 2.027, 22.639], [-0.151, 3.985, 22.637], [-3.98, 5.858, 23.702], [-5.933, 3.901, 23.708], [1.373, 2.461, 24.055], [-0.584, 0.502, 24.044], [-3.53, 3.443, 24.662], [-1.568, 5.41, 24.659], [-1.051, 2.926, 25.005], [0.923, 4.875, 25.003], [-5.035, 4.96, 26.111], [-3.076, 6.909, 26.11], [-0.955, 0.864, 26.618], [0.984, 2.845, 26.636], [-2.692, 2.694, 27.152], [-0.854, 4.614, 27.13]]}}, {"contact_face": "(110)", "contact_strains_percent": [-1.5, -6.6], "area_angstrom2": 92.2, "formula": "Ga68Ge53Si54V30", "electron_barrier_eV": 0.83, "hole_barrier_eV": 0.21, "interface_energy_J_per_m2": 1.0, "rough_electron_barriers_at_the_semiconductors_upper_and_lower_faces_from_the_field_in_its_middle_eV": [0.89, 0.76], "k_mesh": [4, 2, 1], "largest_force_eV_per_angstrom": 0.088, "relaxation_settled": true, "thickest_mixed_layer_angstrom": 0.0, "contact_atoms": 98, "contact_atoms_over_3.6_angstrom_from_the_semiconductors": 74, "structure_from_the_learned_potential": {"lattice_angstrom": [[7.841, 0.0, 0.0], [0.0, 11.762, 0.0], [-1.463, 5.4, 41.136]], "species": ["V", "V", "V", "Ga", "Ga", "Ga", "Ga", "Ga", "Ga", "Ga", "Ga", "Ga", "Ga", "Ga", "Ga", "V", "V", "V", "V", "V", "V", "Ga", "Ga", "Ga", "Ga", "Ga", "Ga", "Ga", "Si", "Si", "Si", "Si", "Si", "Si", "Ge", "Ge", "Ge", "Ge", "Ge", "Ge", "Si", "Si", "Si", "Si", "Si", "Si", "Ge", "Ge", "Ge", "Ge", "Ge", "Ge", "Si", "Si", "Si", "Si", "Si", "Si", "Ge", "Ge", "Ge", "Ge", "Ge", "Ge", "Si", "Si", "Si", "Si", "Si", "Si", "Ge", "Ge", "Ge", "Ge", "Ge", "Ge", "Si", "Si", "Si", "Si", "Si", "Si", "Ge", "Ge", "Ge", "Ge", "Ge", "Ge", "Si", "Si", "Si", "Si", "Si", "Si", "Ge", "Ge", "Ge", "Ge", "Ge", "Ge", "Si", "Si", "Si", "Si", "Si", "Si", "Ge", "Ge", "Ge", "Ge", "Ge", "Ge", "Si", "Si", "Si", "Si", "Si", "Si", "Ge", "Ge", "Ge", "Ge", "Ge", "Ge", "Si", "Si", "Si", "Si", "Si", "Si", "Ge", "Ge", "Ge", "Ge", "Ge", "Ga", "Ga", "Ga", "Ga", "Ga", "Ga", "Ga", "V", "V", "V", "V", "V", "V", "Ga", "Ga", "Ga", "Ga", "Ga", "Ga", "Ga", "Ga", "Ga", "Ga", "Ga", "Ga", "V", "V", "V", "V", "V", "V", "Ga", "Ga", "Ga", "Ga", "Ga", "Ga", "Ga", "Ga", "Ga", "Ga", "Ga", "Ga", "V", "V", "V", "Ga", "Ga", "Ga", "V", "V", "V", "Ga", "Ga", "Ga", "Ga", "Ga", "Ga", "Ga", "Ga", "Ga", "Ga", "Ga", "Ga", "Ga", "Ga", "Ga", "V", "V", "V"], "cartesian_positions_angstrom": [[0.655, 4.061, -16.466], [3.267, 4.06, -16.466], [5.881, 4.03, -16.413], [7.173, 8.435, -16.316], [4.59, 8.437, -16.316], [4.577, 11.201, -16.301], [7.178, 11.2, -16.3], [1.961, 8.569, -16.291], [1.957, 11.284, -16.28], [7.243, 1.928, -15.816], [4.526, 1.927, -15.814], [1.961, 5.808, -15.104], [4.573, 5.77, -15.016], [1.963, 2.385, -15.042], [7.192, 5.768, -15.015], [3.277, 7.817, -14.211], [0.646, 7.816, -14.21], [3.3, 0.364, -14.204], [0.618, 0.364, -14.204], [5.882, 7.784, -14.06], [5.881, 0.477, -14.001], [4.599, 9.964, -13.909], [7.165, 9.963, -13.909], [1.962, 9.964, -13.744], [4.563, 3.041, -13.579], [7.204, 3.022, -13.569], [1.965, 7.143, -12.265], [1.96, 0.931, -12.227], [4.451, 7.808, -11.959], [7.313, 7.804, -11.96], [4.427, 0.143, -11.903], [7.33, 0.142, -11.903], [3.209, 3.882, -11.709], [0.713, 3.882, -11.706], [7.712, 9.829, -10.543], [4.049, 9.828, -10.541], [3.925, 5.869, -10.469], [7.839, 5.87, -10.469], [3.913, 1.991, -10.331], [0.017, 1.99, -10.328], [1.96, 9.818, -9.23], [5.881, 5.81, -9.034], [1.962, 5.947, -9.047], [5.881, 9.827, -9.005], [5.883, 2.046, -8.951], [1.965, 1.884, -8.934], [1.962, 7.914, -7.689], [5.882, 7.826, -7.67], [1.962, 11.667, -7.633], [1.961, 3.939, -7.647], [5.882, 0.022, -7.624], [5.881, 3.949, -7.548], [3.92, -0.011, -6.242], [3.894, 3.929, -6.223], [3.919, 7.848, -6.268], [0.001, -0.01, -6.241], [0.026, 3.929, -6.223], [0.002, 7.848, -6.268], [3.921, 1.96, -4.852], [3.921, 5.881, -4.852], [3.921, 9.802, -4.852], [0.0, 1.96, -4.852], [0.0, 5.881, -4.852], [0.0, 9.802, -4.852], [5.881, 9.802, -3.465], [5.881, 1.96, -3.465], [5.881, 5.881, -3.465], [1.96, 9.802, -3.465], [1.96, 1.96, -3.465], [1.96, 5.881, -3.465], [5.881, 0.0, -2.079], [5.881, 3.921, -2.079], [5.881, 7.841, -2.079], [1.96, 0.0, -2.079], [1.96, 3.921, -2.079], [1.96, 7.841, -2.079], [0.0, 7.841, -0.693], [0.0, 0.0, -0.693], [0.0, 3.921, -0.693], [3.921, 7.841, -0.693], [3.921, 0.0, -0.693], [3.921, 3.921, -0.693], [0.0, 9.802, 0.693], [0.0, 1.96, 0.693], [0.0, 5.881, 0.693], [3.921, 9.802, 0.693], [3.921, 1.96, 0.693], [3.921, 5.881, 0.693], [1.96, 5.881, 2.079], [1.96, 9.802, 2.079], [1.96, 1.96, 2.079], [5.881, 5.881, 2.079], [5.881, 9.802, 2.079], [5.881, 1.96, 2.079], [1.96, 7.841, 3.465], [1.96, 0.0, 3.465], [1.96, 3.921, 3.465], [5.881, 7.841, 3.465], [5.881, 0.0, 3.465], [5.881, 3.921, 3.465], [3.921, 3.921, 4.852], [3.921, 7.841, 4.852], [3.921, 0.0, 4.852], [7.841, 3.921, 4.852], [7.841, 7.841, 4.852], [7.841, 0.0, 4.852], [3.934, 5.877, 6.269], [3.956, 9.792, 6.223], [3.919, 1.971, 6.23], [7.83, 5.88, 6.275], [7.85, 9.789, 6.231], [7.803, 1.969, 6.226], [1.934, 1.955, 7.564], [1.994, 9.732, 7.581], [5.901, 9.808, 7.64], [1.967, 5.885, 7.662], [5.857, 2.024, 7.656], [5.877, 5.839, 7.724], [1.946, 11.715, 8.859], [1.911, 3.879, 8.972], [5.862, 0.051, 8.987], [5.946, 7.848, 9.057], [2.04, 7.846, 9.092], [5.83, 3.891, 9.215], [0.037, 11.728, 10.295], [3.841, 11.725, 10.305], [0.064, 7.86, 10.501], [3.729, 3.86, 10.512], [0.066, 3.874, 10.518], [4.047, 7.829, 10.569], [3.362, 1.791, 11.825], [7.782, 9.874, 11.824], [3.991, 9.877, 11.835], [0.411, 1.798, 11.834], [0.363, 5.881, 11.932], [3.179, 5.744, 11.981], [5.597, 6.707, 12.353], [5.869, 11.25, 12.763], [1.964, 10.858, 12.838], [5.708, 3.613, 13.723], [3.1, 3.642, 13.981], [0.479, 3.63, 13.999], [1.822, 1.389, 14.057], [7.027, 1.42, 14.171], [4.43, 1.418, 14.172], [1.773, 5.817, 14.194], [6.992, 5.808, 14.249], [4.403, 5.79, 14.341], [3.091, 7.823, 15.154], [0.476, 7.819, 15.157], [0.471, 11.185, 15.195], [5.71, 7.805, 15.216], [3.127, 11.242, 15.309], [5.72, 11.318, 15.477], [5.727, 2.265, 16.282], [3.102, 2.201, 16.316], [0.506, 2.168, 16.321], [5.72, 4.979, 16.361], [0.488, 5.065, 16.378], [3.08, 5.061, 16.397], [1.787, 9.476, 16.614], [7.031, 9.477, 16.633], [4.401, 9.471, 16.638], [4.41, 3.566, 18.219], [1.794, 3.566, 18.196], [7.022, 3.573, 18.21], [5.718, 8.076, 18.338], [3.098, 8.07, 18.323], [0.49, 8.079, 18.332], [5.715, 10.821, 18.369], [3.096, 10.833, 18.349], [0.492, 10.827, 18.355], [5.716, 5.636, 19.09], [3.103, 5.637, 19.088], [0.489, 5.642, 19.08], [5.722, 1.512, 19.086], [3.108, 1.509, 19.086], [0.492, 1.511, 19.086], [4.41, 11.607, 20.623], [1.795, 11.607, 20.615], [7.025, 11.607, 20.616], [5.716, 3.579, 20.604], [3.102, 3.578, 20.602], [0.488, 3.591, 20.597], [4.41, 7.295, 20.62], [1.796, 7.293, 20.618], [7.025, 7.294, 20.621], [5.72, 9.458, 20.615], [3.104, 9.459, 20.601], [0.492, 9.451, 20.634], [5.72, 1.501, 22.112], [3.101, 1.5, 22.114], [0.49, 1.506, 22.103], [5.718, 5.633, 22.151], [3.107, 5.634, 22.154], [0.492, 5.643, 22.158], [5.724, 10.84, 22.945], [3.123, 10.836, 22.941], [0.503, 10.84, 22.922], [5.727, 8.128, 22.834], [3.106, 8.131, 22.831], [0.497, 8.097, 22.908], [4.412, 3.549, 22.988], [1.788, 3.552, 22.961], [7.035, 3.552, 22.964]]}, "structure_relaxed_in_r2scan": {"lattice_angstrom": [[7.841, 0.0, 0.0], [0.0, 11.762, 0.0], [-1.488, 5.415, 41.215]], "species": ["V", "V", "V", "Ga", "Ga", "Ga", "Ga", "Ga", "Ga", "Ga", "Ga", "Ga", "Ga", "Ga", "Ga", "V", "V", "V", "V", "V", "V", "Ga", "Ga", "Ga", "Ga", "Ga", "Ga", "Ga", "Si", "Si", "Si", "Si", "Si", "Si", "Ge", "Ge", "Ge", "Ge", "Ge", "Ge", "Si", "Si", "Si", "Si", "Si", "Si", "Ge", "Ge", "Ge", "Ge", "Ge", "Ge", "Si", "Si", "Si", "Si", "Si", "Si", "Ge", "Ge", "Ge", "Ge", "Ge", "Ge", "Si", "Si", "Si", "Si", "Si", "Si", "Ge", "Ge", "Ge", "Ge", "Ge", "Ge", "Si", "Si", "Si", "Si", "Si", "Si", "Ge", "Ge", "Ge", "Ge", "Ge", "Ge", "Si", "Si", "Si", "Si", "Si", "Si", "Ge", "Ge", "Ge", "Ge", "Ge", "Ge", "Si", "Si", "Si", "Si", "Si", "Si", "Ge", "Ge", "Ge", "Ge", "Ge", "Ge", "Si", "Si", "Si", "Si", "Si", "Si", "Ge", "Ge", "Ge", "Ge", "Ge", "Ge", "Si", "Si", "Si", "Si", "Si", "Si", "Ge", "Ge", "Ge", "Ge", "Ge", "Ga", "Ga", "Ga", "Ga", "Ga", "Ga", "Ga", "V", "V", "V", "V", "V", "V", "Ga", "Ga", "Ga", "Ga", "Ga", "Ga", "Ga", "Ga", "Ga", "Ga", "Ga", "Ga", "V", "V", "V", "V", "V", "V", "Ga", "Ga", "Ga", "Ga", "Ga", "Ga", "Ga", "Ga", "Ga", "Ga", "Ga", "Ga", "V", "V", "V", "Ga", "Ga", "Ga", "V", "V", "V", "Ga", "Ga", "Ga", "Ga", "Ga", "Ga", "Ga", "Ga", "Ga", "Ga", "Ga", "Ga", "Ga", "Ga", "Ga", "V", "V", "V"], "cartesian_positions_angstrom": [[0.665, 4.071, -16.556], [3.258, 4.07, -16.555], [5.881, 4.028, -16.492], [7.168, 8.45, -16.321], [4.594, 8.451, -16.32], [4.583, 11.216, -16.315], [7.178, 11.218, -16.314], [1.96, 8.533, -16.318], [1.96, 11.313, -16.328], [7.237, 1.958, -15.848], [4.527, 1.955, -15.853], [1.961, 5.835, -15.2], [4.579, 5.736, -15.037], [1.961, 2.338, -15.2], [7.184, 5.736, -15.037], [3.3, 7.795, -14.196], [0.622, 7.794, -14.195], [3.31, 0.392, -14.237], [0.611, 0.392, -14.236], [5.882, 7.767, -14.059], [5.881, 0.505, -13.998], [4.594, 9.976, -13.887], [7.169, 9.976, -13.887], [1.96, 9.958, -13.889], [4.565, 2.955, -13.547], [7.191, 2.952, -13.54], [1.962, 7.336, -12.203], [1.961, 0.654, -12.221], [4.429, 7.805, -11.918], [7.334, 7.804, -11.917], [4.378, 0.156, -11.884], [7.385, 0.155, -11.883], [3.204, 3.878, -11.733], [0.715, 3.878, -11.732], [7.701, 9.829, -10.53], [4.061, 9.829, -10.53], [3.927, 5.856, -10.465], [7.832, 5.856, -10.464], [3.911, 2.007, -10.317], [0.009, 2.006, -10.315], [1.96, 9.809, -9.217], [5.88, 5.796, -9.02], [1.959, 5.924, -9.035], [5.881, 9.826, -8.985], [5.88, 2.055, -8.936], [1.96, 1.891, -8.921], [1.96, 7.898, -7.69], [5.88, 7.822, -7.669], [1.961, 11.669, -7.636], [1.96, 3.934, -7.642], [5.881, 0.025, -7.623], [5.88, 3.949, -7.534], [3.919, -0.009, -6.24], [3.893, 3.928, -6.217], [3.917, 7.844, -6.267], [0.002, -0.009, -6.241], [0.026, 3.928, -6.217], [0.003, 7.844, -6.267], [3.921, 1.96, -4.852], [3.921, 5.881, -4.852], [3.921, 9.802, -4.852], [0.0, 1.96, -4.852], [0.0, 5.881, -4.852], [0.0, 9.802, -4.852], [5.881, 9.802, -3.465], [5.881, 1.96, -3.465], [5.881, 5.881, -3.465], [1.96, 9.802, -3.465], [1.96, 1.96, -3.465], [1.96, 5.881, -3.465], [5.881, 0.0, -2.079], [5.881, 3.921, -2.079], [5.881, 7.841, -2.079], [1.96, 0.0, -2.079], [1.96, 3.921, -2.079], [1.96, 7.841, -2.079], [0.0, 7.841, -0.693], [0.0, 0.0, -0.693], [0.0, 3.921, -0.693], [3.921, 7.841, -0.693], [3.921, 0.0, -0.693], [3.921, 3.921, -0.693], [0.0, 9.802, 0.693], [0.0, 1.96, 0.693], [0.0, 5.881, 0.693], [3.921, 9.802, 0.693], [3.921, 1.96, 0.693], [3.921, 5.881, 0.693], [1.96, 5.881, 2.079], [1.96, 9.802, 2.079], [1.96, 1.96, 2.079], [5.881, 5.881, 2.079], [5.881, 9.802, 2.079], [5.881, 1.96, 2.079], [1.96, 7.841, 3.465], [1.96, 0.0, 3.465], [1.96, 3.921, 3.465], [5.881, 7.841, 3.465], [5.881, 0.0, 3.465], [5.881, 3.921, 3.465], [3.921, 3.921, 4.852], [3.921, 7.841, 4.852], [3.921, 0.0, 4.852], [7.841, 3.921, 4.852], [7.841, 7.841, 4.852], [7.841, 0.0, 4.852], [3.945, 5.879, 6.27], [3.977, 9.795, 6.219], [3.923, 1.969, 6.234], [7.844, 5.882, 6.272], [7.879, 9.791, 6.231], [7.8, 1.967, 6.225], [1.931, 1.933, 7.554], [2.03, 9.724, 7.585], [5.93, 9.844, 7.621], [1.981, 5.883, 7.66], [5.862, 2.027, 7.663], [5.896, 5.853, 7.713], [1.954, 11.702, 8.864], [1.892, 3.864, 8.938], [5.877, 0.065, 9.012], [6.016, 7.886, 8.996], [2.094, 7.835, 9.11], [5.835, 3.908, 9.212], [0.058, 11.705, 10.309], [3.843, 11.74, 10.309], [0.106, 7.902, 10.466], [3.701, 3.858, 10.471], [0.078, 3.887, 10.512], [4.169, 7.901, 10.521], [3.307, 1.809, 11.816], [7.816, 9.863, 11.892], [4.026, 9.905, 11.86], [0.45, 1.795, 11.815], [0.33, 5.918, 11.876], [3.103, 5.658, 11.982], [5.492, 6.656, 12.254], [5.902, 11.224, 12.776], [2.009, 10.824, 12.86], [5.673, 3.585, 13.731], [3.054, 3.611, 13.944], [0.43, 3.614, 13.937], [1.789, 1.353, 14.088], [6.995, 1.387, 14.175], [4.414, 1.376, 14.152], [1.739, 5.81, 14.166], [6.935, 5.816, 14.175], [4.35, 5.77, 14.307], [3.053, 7.793, 15.18], [0.444, 7.818, 15.146], [0.452, 11.205, 15.243], [5.678, 7.769, 15.252], [3.094, 11.261, 15.361], [5.696, 11.328, 15.51], [5.698, 2.212, 16.293], [3.078, 2.198, 16.301], [0.474, 2.177, 16.307], [5.692, 4.974, 16.331], [0.448, 5.044, 16.339], [3.041, 5.043, 16.372], [1.762, 9.477, 16.655], [7.003, 9.472, 16.671], [4.378, 9.47, 16.675], [4.385, 3.573, 18.199], [1.771, 3.582, 18.186], [6.994, 3.599, 18.195], [5.694, 8.079, 18.354], [3.073, 8.072, 18.34], [0.466, 8.07, 18.336], [5.692, 10.848, 18.372], [3.074, 10.855, 18.359], [0.469, 10.849, 18.362], [5.69, 5.638, 19.099], [3.081, 5.637, 19.104], [0.466, 5.642, 19.092], [5.695, 1.529, 19.088], [3.081, 1.525, 19.089], [0.467, 1.527, 19.08], [4.39, 11.641, 20.657], [1.776, 11.642, 20.636], [7.002, 11.646, 20.63], [5.696, 3.593, 20.633], [3.082, 3.586, 20.632], [0.467, 3.586, 20.622], [4.39, 7.281, 20.639], [1.774, 7.277, 20.643], [7.005, 7.281, 20.65], [5.698, 9.47, 20.625], [3.082, 9.47, 20.613], [0.47, 9.463, 20.627], [5.697, 1.516, 22.151], [3.086, 1.515, 22.154], [0.471, 1.521, 22.144], [5.694, 5.646, 22.205], [3.088, 5.646, 22.205], [0.47, 5.638, 22.18], [5.694, 10.851, 22.964], [3.095, 10.847, 22.961], [0.474, 10.856, 22.929], [5.702, 8.133, 22.863], [3.082, 8.134, 22.86], [0.473, 8.108, 22.917], [4.393, 3.562, 23.05], [1.77, 3.55, 23.032], [7.013, 3.549, 23.034]]}}], "notes_on_the_results": {"notes": ["the search could add or remove atoms at the chemical potentials given, as if from a reservoir, and the interface energy includes what that gained; had the two crystals been their only source, with pure elements left over, the same cells would give 1.07 J/m², or less if those elements reacted in turn"]}, "run_times": ["structure search with the learned potential PET-MAD, 2 runs (107 to 205 atoms): 623 to 788 s each on 16 vCPUs (AMD EPYC, Intel Xeon).", "r²SCAN relaxation in our DFT code, 2 runs (107 to 205 atoms): 117 to 440 s each on 16 vCPUs (AMD EPYC, Intel Xeon).", "r²SCAN single point in our DFT code (107 atoms): 462 s on 16 vCPUs (AMD EPYC).", "r²SCAN single point in our DFT code (205 atoms): 137 s on 60 vCPUs (AMD EPYC)."]}